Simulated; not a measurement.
{"formula": "ZrCu5", "space_group": "F-43m", "property": "surface energy and work function", "of": {"face": "(1 1 0)", "termination": "half a plane of Cu, with ZrCu3 at 1.21 Å beneath it as cut"}, "method": {"name": "r²SCAN on a slab", "program": "dft", "known_error": "In our r²SCAN tests, work functions were 0.2 eV too low on average and up to 0.7 (37 faces of 16 crystals), and five elements' mean surface energies within 21% of measurement; compounds' are untested."}, "notes": ["The surface stress is rough: in our test on one face of a metal, it went from 0.8 to 1.9 N/m with the mesh and the thickness.", "The cut leaves half of one plane on each side, and a face that ends in a whole plane can have very different values.", "The cut breaks 42.5 Cu–Cu (2.40 to 2.83 Å) and 24.3 Zr–Cu (2.83 to 2.96 Å) bonds per nm², for the two new faces together.", "The slab is bare and stoichiometric. A learned potential (PET-OMat) chose its cut and starting positions, from which r²SCAN relaxed it. A reconstruction may have been missed, and no other thickness was tried."], "structure": {"cell": {"a": 6.824}, "sites": [["Zr", "4a", 0, 0, 0], ["Cu", "4c", 0.25, 0.25, 0.25], ["Cu", "16e", 0.6241, 0.6241, 0.6241]], "relaxed_in": "r²SCAN", "starting_structure": "a calculated one from the Materials Project", "slab": {"atoms": 30, "thickness_A": 12.1, "surface_cell": {"a": 4.83, "b": 6.82, "gamma": 90.0}}}, "values": {"surface_energy_J_per_m2": 1.9, "work_function_eV": 4.46, "tensile_surface_stress_averaged_over_directions_N_per_m": 2.1, "outer_atoms_move_out_from_slab_middle_A": {"Cu": -0.09}}, "ground_state": {"method": "r²SCAN", "program": "dft", "energy_above_hull_meV_per_atom": 1, "magnetic_order": "none"}, "notes_on_the_results": {"notes": ["Another cut of this face gives 1.88 J/m², as the mean of its two sides."]}, "run_times": {"this_property": ["The learned potential PET-OMat, first guess at the structure, which DFT may not use (6 atoms): 7 s on 4 vCPUs (Intel Xeon).", "The learned potential PET-OMat, screening and relaxations of candidate slabs, 3 runs (at most 112 atoms): from 47 s (1 face) to 3.1 min (7 faces) on 16 vCPUs, summing to 4.7 min.", "r²SCAN relaxation in a fixed cell, 6 runs (cell with vacuum): from 32 s (30 atoms, 64 k-points, 4 steps) to 1.9 min (30 atoms, 48 k-points, 4 steps) on 16 vCPUs, summing to 7.2 min.", "r²SCAN single point, 8 runs: from 24 s (12 atoms, 1,216 k-points) to 3.9 min (60 atoms, 64 k-points, cell with vacuum) on 16 vCPUs, summing to 16 min.", "r²SCAN single point, 3 runs (6 atoms): from 2.8 min (2,736 k-points) to 4.7 min (2,592 k-points) on 4 vCPUs (Intel Xeon), summing to 11 min.", "Together these used 8.3 vCPU-hours.", "These runs were for 6 cuts of its faces together."]}}